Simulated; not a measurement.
{"formula": "TiCoPtGa", "space_group": "F-43m", "property": "relaxed structure and formation energy", "method": {"name": "r²SCAN", "program": "dft", "known_error": "On magnetic metals in our tests, it missed measured formation enthalpies by 0.08 eV per atom and volumes by 2% on average. Its competing phases and elements may have used any of our builds. Put on one zero, their energies agreed within 0.13 meV per atom in nine of ten, but about one magnetic run in fifty ended in another state."}, "notes": ["A learned potential took the relaxation's first steps, and DFT finished it. No distortion of lower symmetry was looked for, except any that an order of spins or orbitals brings, so the crystal may be unstable against one.", "The values with spin–orbit coupling rest on a further run, with no atom moved and the spins started along c. All the others leave it out.", "The hull is built from a list of measured and predicted phases of these elements, in the same method. Most of those were relaxed by a learned potential and then loosely by DFT, which in a few left the potential's cell as it was.", "In our tests the cohesive energies of 22 transition metals missed by 0.4 eV per atom on average, and a compound carries its elements' errors in proportion.", "The states at the Fermi level are averaged over about 0.1 eV.", "Our list of phases has no other structure of this formula, so none was compared.", "r²SCAN puts the magnetic metals Cr, Fe and Co too low in energy beside many of their compounds, so one that has been made can seem unstable, most of all where that element is among its competing phases. In our tests, the formation energies of CoSb, Co₂P, Zr₂Co, HfCo₂, FeGe, FeSi and Cr₃Si lay about 0.1 to 0.2 eV per atom above measured ones, but those of Pt's alloys with Cr or Fe (CrPt₃, FePt, FePt₃ and Fe₃Pt) lay about as far below.", "r²SCAN can give a metal moments that are too large, or that the real one lacks, and can choose the wrong order."], "caution": "Some of these results are doubtful; see the notes after them.", "values": {"formation_energy_eV_per_atom": -0.723, "energy_above_hull_meV_per_atom": 0, "cohesive_energy_eV_per_atom": 5.21, "band_gap_eV": 0.0, "states_at_fermi_level_per_eV_per_atom": 0.18, "unenhanced_sommerfeld_coefficient_mJ_per_K2_per_mol_of_atoms": 0.42, "density_g_per_cm3": 11.03, "volume_Å3_per_atom": 13.99, "magnetic_order": "ferromagnetic", "kind_of_order_is_decided_in_this_method": false, "net_moment_μB_per_formula_unit": 2.0, "formation_energy_with_spin_orbit_eV_per_atom": -0.718, "band_gap_with_spin_orbit_eV": 0.0, "states_at_fermi_level_with_spin_orbit_per_eV_per_atom": 0.17, "dimensions_of_bonding": 3, "is_polar": false, "nearest_neighbours_Å": {"Co–Ga": 2.63, "Ti–Co": 2.63, "Ti–Pt": 2.63}, "neighbours": {"Ti": "4 Co at 2.63 Å, 4 Pt at 2.63 Å and 6 Ga at 3.04 Å", "Co": "4 Ga at 2.63 Å, 4 Ti at 2.63 Å and 6 Pt at 3.04 Å", "Pt": "4 Ti at 2.63 Å, 4 Ga at 2.63 Å and 6 Co at 3.04 Å", "Ga": "4 Co at 2.63 Å, 4 Pt at 2.63 Å and 6 Ti at 3.04 Å"}, "lowest_mixture_of_other_formulas": [{"formula": "Co2TiGa", "space_group": "Fm-3m", "share_of_atoms": 0.5, "formation_energy_eV_per_atom": -0.509, "structure_is_from": "the Materials Project"}, {"formula": "Pt2TiGa", "space_group": "P6_3/mmc", "share_of_atoms": 0.5, "formation_energy_eV_per_atom": -0.897, "structure_is_from": "Alexandria"}], "energy_above_that_mixture_meV_per_atom": -20}, "structure": {"cell": {"a": 6.072}, "sites": [["Ti", "4a", 0, 0, 0], ["Co", "4c", 0.25, 0.25, 0.25], ["Pt", "4d", 0.75, 0.75, 0.75], ["Ga", "4b", 0.5, 0.5, 0.5]], "relaxed_in": "r²SCAN", "before_relaxation": {"source": "a calculated one from the Alexandria database", "space_group": "F-43m", "cell": {"a": 6.101}, "sites": [["Ti", "4a", 0, 0, 0], ["Co", "4c", 0.25, 0.25, 0.25], ["Pt", "4d", 0.75, 0.75, 0.75], ["Ga", "4b", 0.5, 0.5, 0.5]]}}, "notes_on_the_results": {"notes": ["The formation energy is relative to ω-Ti (lower in r²SCAN than its usual form), ferromagnetic fcc Co (lower in r²SCAN than its usual form), fcc Pt and α-Ga.", "The magnetic order is undecided, since the lowest states are too close to rank with confidence.", "It has no gap, as the valence and conduction bands overlap, by at least 0.42 eV.", "With spin–orbit coupling it has no gap, as the valence and conduction bands, of both spins together, overlap by at least 0.37 eV. Without it there is none, as they overlap by at least 0.42 eV. The two overlaps come from different k-points, so a change in them needn't all be the coupling's."]}, "run_times": {"relaxation_and_ground_state": ["The learned potential PET-OMat, first guess at the structure, which DFT may not use (4 atoms): 10 s on 4 vCPUs (AMD EPYC).", "r²SCAN single point, 7 runs: from 3 s (4 atoms, 8×8×8 k-mesh, light settings) to 21 s (16 atoms, 128 k-points, spin-polarised, light settings) on 4 vCPUs (AMD EPYC), summing to 74 s.", "r²SCAN single point, 2 runs (spin-polarised): 11 s (8 atoms, 2,048 k-points) and 1.7 min (16 atoms, 1,024 k-points) on 16 vCPUs.", "r²SCAN relaxation (4 atoms, 9×9×9 k-mesh, spin-polarised, 4 steps): 7 s on 4 vCPUs (AMD EPYC).", "r²SCAN relaxation, 3 runs (spin-polarised): from 16 s (4 atoms, 16×16×16 k-mesh, 3 steps) to 43 s (16 atoms, 180 k-points, 6 steps) on 16 vCPUs (Intel Xeon), summing to 92 s.", "r²SCAN single point with band energies, 3 runs (4 atoms, 16×16×16 k-mesh, spin-polarised): from 13 s (bands at 10 k-points) to 18 s (bands at 132 k-points) on 4 vCPUs (AMD EPYC), summing to 44 s.", "r²SCAN single point with band energies (4 atoms, 16×16×16 k-mesh, bands at 414 k-points, spin-polarised): 16 s on 16 vCPUs (Intel Xeon).", "r²SCAN single point with density of states (4 atoms, 14×14×14 k-mesh, spin-polarised): 13 s on 4 vCPUs (AMD EPYC).", "r²SCAN+SOC single point with density of states (4 atoms, 14×14×14 k-mesh): 38 s on 16 vCPUs (Intel Xeon).", "r²SCAN+SOC single point with band energies (4 atoms, 14×14×14 k-mesh, bands at 16 k-points): 47 s on 4 vCPUs (AMD EPYC).", "Together these used 82 vCPU-minutes."]}}